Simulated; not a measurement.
{"formula": "ScMg2Pd3", "space_group": "Cmmm", "property": "optical response and colour of a metal", "method": {"name": "r²SCAN", "program": "dft", "known_error": "In our tests on 21 metals, its reflectance near 633 nm missed the measured one by 4 percentage points in the median, but by 19 to 28 in copper, TiN and AuAl₂, and in an earlier test by 38 in VN."}, "notes": ["The spectrum is that of independent particles, without local fields or spin–orbit coupling. The free electrons' damping isn't calculated, but taken as 0.1 eV. The transitions between bands are smeared by 0.1 eV, and their lifetimes, which would smooth peaks and dips, are left out.", "A reflectance is a flat surface's at normal incidence, and the colour is that of its mirror reflection in daylight. They and ε are means over polarisations. The film is free-standing and has that mean ε, and the sunlight is AM1.5G. The sphere is far smaller than the wavelength, and a value for a range is a mean over photon energy. The dip is the lowest clear local minimum from 390 to 750 nm, and its place is only rough.", "The lowest plasmon is taken as the first energy at which ε₁ rises through zero with an ε₂ under 2, or under 5 if that zero is sharp. The strongest peak of energy loss can lie far higher. Over 8 eV ε₁ often grazes zero, so the plasmon can be many eV wide, and another zero could have counted. Its energy hasn't been tested against measurement."], "values": {"unscreened_plasma_energy_of_free_electrons_eV": 5.25, "least_unscreened_plasma_energy_over_polarisations_eV": 4.13, "polarisation_of_plasmon_and_onset": "along a", "lowest_plasmon_eV": 9.11, "interband_onset_eV": null, "reflectance_percent": {"450 nm": 43, "550 nm": 53, "633 nm": 65, "650 nm": 67}, "permittivity_at_633_nm": {"ε1": -8.5, "ε2": 9.3}, "dip_in_reflectance": {"wavelength_nm": 460, "reflectance_percent": 42}, "interband_ε2": {"0.5 eV": 74, "0.75 eV": 44, "1 eV": 28, "1.25 eV": 19, "1.5 eV": 13, "2 eV": 8.7, "3 eV": 9.2, "5 eV": 6.5}, "plasmonic_quality_−ε1/ε2_at_633_nm": 0.91, "colour_CIELAB": {"L*": 79, "a*": 6, "b*": 11, "C*": 12}, "sunlight_absorbed_by_an_opaque_piece_percent": 32, "daylight_through_a_10_nm_film_percent": 43, "width_of_hyperbolic_range_eV": 0.0, "absorption_of_a_small_sphere_in_water_um2_per_um3": {"400 to 700 nm": 27, "700 to 1350 nm": 4.5}, "mean_interband_ε2_from_800_to_2500_nm": 32}, "structure": {"cell": {"a": 4.595, "b": 13.771, "c": 6.25}, "sites": [["Sc", "4i", 0, 0.3373, 0], ["Mg", "2a", 0, 0, 0], ["Mg", "2d", 0, 0, 0.5], ["Mg", "4j", 0, 0.331, 0.5], ["Pd", "4l", 0, 0.5, 0.2589], ["Pd", "8n", 0, 0.1673, 0.2502]], "relaxed_in": "r²SCAN", "starting_structure": "a calculated one from the Alexandria database"}, "ground_state": {"method": "r²SCAN", "program": "dft", "energy_above_hull_meV_per_atom": 0, "magnetic_order": "none"}, "notes_on_the_results": {"notes": ["The free electrons' plasma energy is 5.25 eV (5.8 along a, 5.6 along b and 4.1 along c). The plasmon is given for light polarised along a, where the crystal conducts best. That polarisation's ε₁ first rises through zero at 2.55 eV, but with an ε₂ of 7.2 that is too damped to count as a plasmon. The lowest zero that is sharp, or has little loss, is the plasmon at 9.11 eV.", "Up to 8 eV, the mean ε₂ of the transitions between bands has a local peak of 10 at 2.9 eV. For light polarised along a, the ε₂ of the transitions between bands is already over 1 at 0.3 eV, the lowest energy that is looked at, so no onset is given. A clear window, in which it stays under 1 just above the plasmon, is looked for only where the plasmon lies under 5 eV.", "At 633 nm, depending on the polarisation, it reflects 62% along a, 65% along b and 68% along c, a contrast of 7 points by the unrounded values.", "The absorption of a small sphere of it in water has no strong, clear peak between 0.5 and 5 eV, but rises to 71 μm² per μm³ by 5 eV. The sphere's plasmon needs ε₁ near −3.5 and a small ε₂.", "From 4.74 eV to 5.27 eV, ε₁ is negative for one polarisation and positive for another, and that is the widest of several such stretches. But to count as hyperbolic it has to be larger in size than ε₂ in both, and no such range is 0.05 eV wide. Within that stretch it comes nearest at 5.12 eV, where ε is −2.5 + 6.4i along a, −2.1 + 6.3i along b and 0.63 + 6.5i along c."]}, "run_times": {"this_property": ["r²SCAN single point with independent-particle optics (12 atoms, 320 k-points, 80-point k-mesh for the optics, 188 bands, k·p interpolation between the k-points): 1.8 min on 4 vCPUs (AMD EPYC)."]}}